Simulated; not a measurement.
{"formula": "BaMgSiS4", "space_group": "P2_1/m", "property": "electronic permittivity and Born charges", "method": {"name": "HSE06 perturbation theory, with the ions held, on the structure from r²SCAN", "program": "dft", "known_error": "In our tests of HSE06 on 19 crystals without moments, the electronic permittivity was typically 2% from the measured one, and at worst 35% too low."}, "notes": ["The indices and the reflectance, at normal incidence, hold well below the gap and above the vibrations, and the polarisability is by Clausius and Mossotti's relation. A single permittivity is a mean over directions, and the single index and the reflectance follow from the mean electronic permittivity. The principal indices are listed lowest first, and the birefringence is their spread.", "Tensors have x along a and y in the plane of a and b, and a Born tensor is that of the atom at its site's listed position, with a row for each direction of the field. An element's sites are numbered in the structure's order.", "The structure's stability wasn't tested in HSE06.", "The remaining notes are on the crystal's structure and ground state.", "The gap in r²SCAN is typically 20 to 30% too narrow, by our tests."], "caution": "Some of these results are doubtful; see the notes after them.", "structure": {"cell": {"a": 6.072, "b": 6.831, "c": 8.38, "beta": 106.27}, "sites": [["Ba", "2e", 0.2471, 0.25, 0.067], ["Mg", "2e", 0.1663, 0.25, 0.5163], ["Si", "2e", 0.7777, 0.25, 0.684], ["S", "2e", 0.5357, 0.25, 0.4515], ["S", "2e", 0.6594, 0.25, 0.8971], ["S", "4f", 0.0191, 0.0123, 0.7105]], "relaxed_in": "r²SCAN", "starting_structure": "a calculated one from the Alexandria database"}, "values": {"electronic_permittivity": 4.46, "refractive_index": 2.11, "principal_refractive_indices": [2.089, 2.11, 2.139], "birefringence": 0.051, "reflectance_below_the_gap": 0.128, "electronic_polarisability_Å3_per_formula_unit": 21.3, "electronic_permittivity_tensor": [[4.36, 0, -0.02], [0, 4.45, 0], [-0.02, 0, 4.57]], "born_charges_e": [{"site": "Ba", "mean": 2.86, "tensor": [[2.54, 0, 0.2], [0, 2.69, 0], [-0.1, 0, 3.35]]}, {"site": "Mg", "mean": 2.27, "tensor": [[2.44, 0, -0.67], [0, 2.37, 0], [-0.11, 0, 1.98]]}, {"site": "Si", "mean": 2.58, "tensor": [[2.52, 0, 0.28], [0, 2.34, 0], [0.04, 0, 2.89]]}, {"site": "S1", "mean": -1.85, "tensor": [[-1.96, 0, -0.73], [0, -1.11, 0], [-0.76, 0, -2.47]]}, {"site": "S2", "mean": -2.01, "tensor": [[-2.16, 0, 0.57], [0, -1.67, 0], [0.7, 0, -2.19]]}, {"site": "S3", "mean": -1.93, "tensor": [[-1.7, 0.15, 0.18], [0.18, -2.31, -0.12], [0.11, -0.09, -1.78]]}]}, "ground_state": {"method": "r²SCAN", "program": "dft", "energy_above_hull_meV_per_atom": 78, "magnetic_order": "none"}, "notes_on_the_results": {"notes": ["Those differ slightly, which adds to the error of any difference between the runs, and can by itself fail a check.", "The field's k-mesh was a little too coarse. So HSE06's response is corrected by two thirds of the change that r²SCAN shows from that mesh to a converged one, since HSE06's electronic permittivity changed by about that share in our tests. Uncorrected, the mean electronic permittivity is 4.38."]}, "run_times": {"this_property": ["HSE06 single point (14 atoms, 12 k-points): 13 s on 16 vCPUs (Intel Xeon).", "HSE06 DFPT permittivity and Born charges with their ground state (14 atoms, 12 k-points): 9.1 min on 16 vCPUs (Intel Xeon).", "r²SCAN DFPT permittivity and Born charges with their ground state (14 atoms, 12 k-points): 34 s on 16 vCPUs (Intel Xeon).", "r²SCAN DFPT permittivity and Born charges with their ground state (14 atoms, 30 k-points, further k-points of its own for the field's response): 33 s on 16 vCPUs (Intel Xeon).", "Together these used 2.8 vCPU-hours."]}}